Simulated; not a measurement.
{"material": "AlN with Ca on 8.33% of the cation sites and Zr on 8.33% of the cation sites, as a (0001) film at -3% biaxial strain", "wanted": "its permittivity, stiffness and piezoelectric constants", "series": ["AlN with 4 X on cation sites and 4 Zr on cation sites, in a cell of 48 formula units, as a film at -3% strain: the element X changes", "AlN with 4 Ca on cation sites and 4 X on cation sites, in a cell of 48 formula units, as a film at -3% strain: the element X changes", "AlN with 4 Ca on cation sites and 4 Zr on cation sites, in a cell of 48 formula units, as a film: the strain changes", "AlN with n Ca on cation sites and n Zr on cation sites, in a cell of 48 formula units, as a film at -3% strain: the number n changes"], "method": "Plane-wave PAW DFT in our DFT code, at 0 K, in a neutral periodic cell of 48 formula units, Al40Ca4Zr4N48, with a smooth cutoff centred at 570 eV (510 in HSE06). Structures were searched with the learned potential PET-MAD, and relaxed on the forces of r²SCAN+rVV10. The cations are in one fixed quasi-random arrangement. The film is a bulk cell with no surfaces, whose plane is held at this strain from the same composition's stress-free wurtzite phase (positive is tensile). Its height is free. Values in r²SCAN, PBEsol and LDA are each relaxed again in that functional, on its own lattice. Gaps are between the last filled and the first empty level on four k-points that include Γ, after a search for lower electronic states, and HSE06's are on the r²SCAN+rVV10 structures. Optical permittivities and Born charges are by perturbation theory, on k-points that our DFT code refines. The ions' harmonic response, the stiffness and the Berry phases are by finite differences on the k-point (¼, ¼, ¼).", "definitions": "Permittivities are relative and at fixed strain, stiffnesses are at fixed field, and piezoelectric constants are the proper ones. All are those of one domain, with no part from moving walls, hopping defects or a change of phase. Axis 3 is c, from a cation to the anion that it bonds along c, and the tensors are averaged about it. d33f = e33/C33 and e31f = e31 − e33·C13/C33 are a clamped film's, kt² = e33²/(e33² + ε₀·ε33·C33), and the sound speed is the longitudinal one at open circuit. Stiffnesses are the slopes of the stress in the strained state, and C13 is that of σ3. The effective polar frequency is that at which one vibration with all the Born charges' strength would give the ions' part of the permittivity. The shifts are means along axis 3, for a field or a strain along it, and linearity is tested only there. Coordinations are Hoppe's effective ones.", "known_errors": ["Mean errors of r²SCAN+rVV10 against measurements at room temperature, with marks that were set beforehand: undoped wurtzites' stiffness, 5% on 15 values (mark 10%); undoped wurtzites' piezoelectric constants, 17% on 6 values (mark 20%); undoped wurtzites' static permittivity, 8% on 5 values (mark 15%); AlScN's stiffness, 5% on 14 values (mark 10%) and 8% on 6 changes with doping (mark 50%); AlScN's piezoelectric constants e, 10% on 11 values (mark 20%) and 22% on 2 changes with doping (mark 50%); AlScN's piezoelectric constants d, 13% on 7 values (mark 30%); d33 in wurtzite alloys other than AlScN, 57% on 4 values (mark 30%), which misses; their gain in d33, 37% on 6 changes with doping (mark 50%); AlN alloys' coupling, 36% on 7 values (mark 30%) and 65% on 2 changes with doping (mark 50%), which misses; AlN alloys' sound speed, 6% on 5 values (mark 7%) and 20% on 3 changes with doping (mark 50%); AlN alloys' static permittivity, 19% on 8 values (mark 20%); wurtzites' optical permittivity, 12% on 11 values (mark 10%) and 37% on 5 changes with doping (mark 50%), which misses.", "For AlN and its alloys alone, the sizes were off by these amounts: static permittivity −35 to +15% (9 values); constants e −13 to +24% (14 values); constants d −22 to +28% (9 values); coupling −4 to +94% (7 values); stiffness −16 to +14% (19 values); optical permittivity −6 to −3% (3 values).", "Most alloys' measured values are films' or resonators', and laboratories differ by up to about half, so that error may not all be the method's. Strained films, GaN's piezoelectric constants and hosts other than AlN, GaN and ZnO weren't checked against measurements.", "Against denser k-meshes, in three alloys, the semilocal permittivities, stiffnesses and e33 moved by 0.2% at most, and the shears' e by under 2%.", "In 8 polar cells VASP, along our DFT code's patterns of shifts, differed on average by 12.6% in the ions' part of ε33, 1.2% in e33 and 0.3% in C33.", "In 12 nitride alloys, the standard deviation between two or three quasi-random arrangements was 0 to 8% in e33, 1 to 12% in d33f and 0 to 5% in ε33."], "phases": {"wurtzite": {"static_permittivity_33": {"r²SCAN+rVV10": 10.59, "r²SCAN": 10.64, "PBEsol": 11.32, "LDA": 11.06}, "static_permittivity_11": {"r²SCAN+rVV10": 8.76, "r²SCAN": 8.76, "PBEsol": 9.35, "LDA": 9.2}, "optical_permittivity_33": {"r²SCAN+rVV10": 4.92, "r²SCAN": 4.9, "PBEsol": 5.38, "LDA": 5.31}, "optical_permittivity_11": {"r²SCAN+rVV10": 4.67, "r²SCAN": 4.65, "PBEsol": 5.1, "LDA": 5.04}, "e33_C_per_m2": {"r²SCAN+rVV10": 1.06, "r²SCAN": 1.01, "PBEsol": 1.12, "LDA": 1.19}, "e31_C_per_m2": {"r²SCAN+rVV10": -0.77, "r²SCAN": -0.75, "PBEsol": -0.79, "LDA": -0.81}, "e15_C_per_m2": {"r²SCAN+rVV10": -0.62, "r²SCAN": -0.6, "PBEsol": -0.63, "LDA": -0.66}, "d33f_pm_per_V": {"r²SCAN+rVV10": 2.93, "r²SCAN": 2.82, "PBEsol": 3.34, "LDA": 3.4}, "e31f_C_per_m2": {"r²SCAN+rVV10": -1.13, "r²SCAN": -1.09, "PBEsol": -1.19, "LDA": -1.25}, "thickness_coupling_kt2_percent": {"r²SCAN+rVV10": 3.2, "r²SCAN": 2.9, "PBEsol": 3.6, "LDA": 4.0}, "C33_GPa": {"r²SCAN+rVV10": 361, "r²SCAN": 360, "PBEsol": 336, "LDA": 351}, "C11_GPa": {"r²SCAN+rVV10": 363, "r²SCAN": 363, "PBEsol": 338, "LDA": 352}, "C12_GPa": {"r²SCAN+rVV10": 169, "r²SCAN": 167, "PBEsol": 162, "LDA": 170}, "C13_GPa": {"r²SCAN+rVV10": 124, "r²SCAN": 122, "PBEsol": 122, "LDA": 129}, "C44_GPa": {"r²SCAN+rVV10": 81, "r²SCAN": 82, "PBEsol": 74, "LDA": 76}, "sound_speed_along_c_km_per_s": {"r²SCAN+rVV10": 10.12, "r²SCAN": 10.11, "PBEsol": 9.81, "LDA": 9.93}, "gap_eV": {"r²SCAN+rVV10": 2.62, "r²SCAN": 2.63, "PBEsol": 2.24, "LDA": 2.23, "HSE06": 3.42}, "lattice_constants_A": {"r²SCAN+rVV10": [3.11, 5.164], "r²SCAN": [3.114, 5.171], "PBEsol": [3.117, 5.171], "LDA": [3.093, 5.129]}, "what_explains_them_in_r²SCAN+rVV10": {"c_over_a": 1.66, "mean_u": 0.3762, "least_and_most_buckling_of_a_column_A": [0.32, 0.75], "volume_per_cation_site_A3": 21.63, "density_g_per_cm3": 3.641, "by_element": {"Al": {"coordination": 3.9, "bond_A": 1.877, "bader_charge_e": 2.5, "born_charge_11_33_e": [2.56, 2.7], "shift_against_N_pm_per_MV_per_cm": 0.22, "shift_against_N_pm_per_percent_of_strain": 0.6}, "Ca": {"coordination": 4.0, "bond_A": 2.222, "bader_charge_e": 1.42, "born_charge_11_33_e": [2.22, 2.36], "shift_against_N_pm_per_MV_per_cm": 0.24, "shift_against_N_pm_per_percent_of_strain": 2.29}, "Zr": {"coordination": 4.1, "bond_A": 2.048, "bader_charge_e": 2.28, "born_charge_11_33_e": [3.93, 4.15], "shift_against_N_pm_per_MV_per_cm": 0.34, "shift_against_N_pm_per_percent_of_strain": 1.61}, "N": {"coordination": 3.7, "bond_A": 1.893, "bader_charge_e": -2.39, "born_charge_11_33_e": [-2.65, -2.79]}}, "mean_stress_in_the_plane_GPa": -12.3, "effective_polar_frequency_11_33_per_cm": [639, 573], "ions'_part_of_the_permittivity_33": {"linear": 5.67, "between fields of ±1 MV/cm": 5.68}, "with_the_ions_clamped": {"e33_C_per_m2": -0.64, "C33_GPa": 468}, "ions'_part_of_e33_C_per_m2": {"linear": 1.7, "between strains of ±0.5%": 1.69}}}}, "changes": {"from": "AlN with Ca on 8.33% of the cation sites and Zr on 8.33% of the cation sites, as a (0001) film at 0% biaxial strain", "the wurtzite phase's static permittivity along c": {"r²SCAN+rVV10": -0.7, "r²SCAN": -0.69, "PBEsol": -0.79, "LDA": -0.77, "methods_agree_on_the_sign": "yes"}, "the wurtzite phase's e33, in C/m²": {"r²SCAN+rVV10": -0.67, "r²SCAN": -0.67, "PBEsol": -0.72, "LDA": -0.74, "methods_agree_on_the_sign": "yes"}, "the wurtzite phase's d33 with its plane clamped, in pm/V": {"r²SCAN+rVV10": -3.09, "r²SCAN": -3.0, "PBEsol": -3.66, "LDA": -3.66, "methods_agree_on_the_sign": "yes"}, "the wurtzite phase's thickness coupling kt², in %": {"r²SCAN+rVV10": -6.3, "r²SCAN": -6.0, "PBEsol": -7.1, "LDA": -7.5, "methods_agree_on_the_sign": "yes"}, "the wurtzite phase's C33, in GPa": {"r²SCAN+rVV10": 73, "r²SCAN": 72, "PBEsol": 73, "LDA": 77, "methods_agree_on_the_sign": "yes"}}, "r²SCAN+rVV10_structure_of_the_wurtzite_phase": {"cell_A": [[9.331, 0.0, 0.0], [0.0, 10.775, 0.0], [0.0, 0.0, 10.328]], "fractional_positions": {"Al": "0.0001 0.9997 0.9966; 0.1639 0.2470 0.9945; 0.0005 0.1621 0.2467; 0.1615 0.4061 0.2490; 0.9977 0.9980 0.4996; 0.1580 0.2505 0.4978; 0.9966 0.1645 0.7473; 0.1619 0.4083 0.7477; 0.0073 0.5028 0.9922; 0.1572 0.7560 0.0036; 0.0009 0.6726 0.2541; 0.1611 0.9274 0.2494; 0.9945 0.5023 0.5104; 0.1581 0.7573 0.5003; 0.9986 0.6683 0.7480; 0.1580 0.9173 0.7528; 0.3304 0.9979 0.9927; 0.5007 0.2528 0.0038; 0.3310 0.1729 0.2428; 0.5071 0.4034 0.2455; 0.5049 0.2469 0.4927; 0.3309 0.1578 0.7511; 0.3280 0.4910 0.0170; 0.5002 0.7509 0.9986; 0.5028 0.9300 0.2563; 0.5053 0.7547 0.5087; 0.4987 0.9150 0.7511; 0.8313 0.2532 0.9879; 0.6691 0.1600 0.2559; 0.6717 0.9957 0.5012; 0.8341 0.2454 0.5053; 0.6645 0.1634 0.7398; 0.8366 0.4173 0.7522; 0.6674 0.5026 0.9974; 0.8408 0.7511 0.9907; 0.8399 0.9230 0.2560; 0.6750 0.4995 0.5132; 0.8379 0.7518 0.5098; 0.6727 0.6705 0.7486; 0.8386 0.9153 0.7472", "Ca": "0.3346 0.0130 0.5021; 0.5024 0.3986 0.7603; 0.3283 0.6659 0.7669; 0.6668 0.0061 0.9944", "Zr": "0.3270 0.6732 0.2299; 0.3315 0.4891 0.4820; 0.8427 0.4131 0.2521; 0.6715 0.6786 0.2569", "N": "0.9978 0.0038 0.1825; 0.1592 0.2481 0.1790; 0.9963 0.1642 0.4336; 0.1353 0.4115 0.4284; 0.9979 0.0039 0.6837; 0.1629 0.2436 0.6858; 0.9971 0.1666 0.9334; 0.1692 0.4140 0.9364; 0.0165 0.5106 0.1794; 0.1474 0.7653 0.1863; 0.9954 0.6624 0.4372; 0.1454 0.9113 0.4255; 0.0015 0.4993 0.6934; 0.1436 0.7613 0.6785; 0.0050 0.6647 0.9339; 0.1631 0.9167 0.9412; 0.3324 0.0042 0.1896; 0.5076 0.2407 0.1873; 0.3288 0.2083 0.4184; 0.5292 0.4122 0.4305; 0.3266 0.9928 0.7152; 0.4932 0.2152 0.6661; 0.3345 0.1696 0.9402; 0.4968 0.4222 0.9763; 0.3329 0.4806 0.2090; 0.5051 0.7708 0.1808; 0.3335 0.6797 0.4380; 0.5212 0.9063 0.4321; 0.3129 0.4834 0.6689; 0.5191 0.7564 0.6844; 0.3267 0.6611 0.9973; 0.4781 0.9019 0.9302; 0.6733 0.9990 0.2102; 0.8323 0.2391 0.1785; 0.6726 0.1641 0.4390; 0.8348 0.4139 0.4512; 0.6712 0.9964 0.6909; 0.8337 0.2515 0.6874; 0.6613 0.1999 0.9168; 0.8382 0.4224 0.9429; 0.6639 0.5007 0.1851; 0.8471 0.7587 0.1809; 0.6721 0.6637 0.4535; 0.8361 0.9124 0.4413; 0.6862 0.5088 0.6903; 0.8366 0.7503 0.6902; 0.6681 0.6682 0.9415; 0.8566 0.9065 0.9256"}}, "run_times": ["one phase's search with PET-MAD, and its r²SCAN+rVV10 relaxations in our DFT code, 2 runs (96 atoms): 150 to 359 s each on 4 vCPUs (AMD EPYC).", "one phase's r²SCAN+rVV10 relaxations in our DFT code as a clamped film, with starts and steps from PET-MAD (96 atoms): 85 s on 8 vCPUs (AMD EPYC).", "r²SCAN+rVV10 relaxations and responses to fields and strains, for 1 phase, in our DFT code (96 atoms): 541 s on 16 vCPUs (AMD EPYC).", "the phases relaxed again in r²SCAN, in our DFT code, with steps from PET-MAD (96 atoms): 81 s on 8 vCPUs (Intel Xeon).", "r²SCAN relaxations and responses to fields and strains, for 1 phase, in our DFT code (96 atoms): 422 s on 16 vCPUs (AMD EPYC).", "the phases relaxed again in PBEsol, in our DFT code, with steps from PET-MAD (96 atoms): 167 s on 8 vCPUs (Intel Xeon).", "PBEsol relaxations and responses to fields and strains, for 1 phase, in our DFT code (96 atoms): 292 s on 16 vCPUs (Intel Xeon).", "the phases relaxed again in LDA, in our DFT code, with steps from PET-MAD (96 atoms): 121 s on 8 vCPUs (Intel Xeon).", "LDA relaxations and responses to fields and strains, for 1 phase, in our DFT code (96 atoms): 292 s on 16 vCPUs (Intel Xeon).", "HSE06 single points in our DFT code, with a search for lower electronic states (96 atoms): 177 s on 16 vCPUs (AMD EPYC)."]}